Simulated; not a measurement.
{"formula": "Cs2VI2Cl4", "space_group": "Immm", "property": "orbital make-up of the electronic states", "method": {"name": "r²SCAN+U+rVV10 (U = 1 eV on V), with Löwdin's projections of the states", "program": "our DFT code", "known_error": "In our tests on eleven compounds of Cr to Ni, VASP's U, which acts on other orbitals than our DFT code's, gave the d states 1 to 9 points more of the valence edge, in one made the lowest empty state another band's, and moved the d states' centre up by up to 0.4 eV and the anion's p down by up to 0.6 in the five where those were compared, while another choice of orbitals often changes a share by 10 to 60% of itself."}, "notes": ["Our DFT code projects the states on free atoms' orbitals, made orthogonal by Löwdin's method, and our own script averages over energy, so counts and shares are approximate.", "A shell's centre is the mean energy of the middle 80% of its filled states, over all its element's atoms, and its marks are the means around their 10% and 90% points. Its count includes its share of the bonds, so a formally empty shell has one too.", "Energies are from the valence-band top, and states are counted down to −17 eV. A shell may have gaps between its marks, so its centre is a mean and needn't be a level. Weight in a distant band can pull a mark far out, and the centre too.", "The U lowers the filled states of the shell that it acts on and raises the empty ones, so these figures depend on its size.", "The shares of the highest filled and the lowest empty state are means over any states that are degenerate with them. Those within 0.3 eV can differ, since a flatter band nearby can outweigh that state.", "The rest of the states lies in shells that aren't named, such as most elements' outer s, or in no orbital, as between the atoms. Most metals' empty p shells aren't projected on, so their neighbours' counts and shares take in part of that weight.", "The empty d shell of Cs isn't projected on, so the other atoms' shares take in part of that weight.", "These states are calculated without spin–orbit coupling, which would split Cs 5p and I 5p, and could mix or swap the make-up of the band edges.", "The remaining notes are on the crystal's structure and ground state.", "The ground state's two gaps alone don't show whether spin–orbit coupling has inverted the bands.", "In our tests on five chlorides and bromides, the gap in r²SCAN with a U was up to 1.5 eV too narrow.", "With spin–orbit coupling a gap in r²SCAN+U+rVV10 is usually too narrow, unless the bands are inverted, so it needn't be nearer the real one than the gap without.", "r²SCAN+U+rVV10 can choose the wrong magnetic order, or give one to a crystal that really has none.", "A U can give moments to a compound with one d electron that really has none, as it does the metal SrVO₃, and VO₂, whose ions really pair.", "With a U, an order of the d orbitals can distort a crystal far more than it really does."], "caution": "The crystal's structure or ground state is in some doubt; see the notes after the results.", "structure": {"cell": {"a": 7.756, "b": 7.764, "c": 9.811}, "sites": [["Cs", "4i", 0, 0, 0.2502], ["V", "2b", 0, 0.5, 0.5], ["I", "4j", 0.5, 0, 0.2813], ["Cl", "8n", 0.2881, 0.209, 0]], "relaxed_in": "r²SCAN+U+rVV10 (U = 1 eV on V)", "starting_structure": "a calculated one from the Alexandria database"}, "values": {"filled_shells": {"Cs 5p": {"electrons_per_atom": 6.0, "centre_eV": -7.04, "lower_mark_eV": -7.1, "upper_mark_eV": -6.9}, "V 3d": {"electrons_per_atom": 3.4, "centre_eV": -2.81, "lower_mark_eV": null, "upper_mark_eV": -0.8}, "I 5p": {"electrons_per_atom": 5.4, "centre_eV": -0.95, "lower_mark_eV": -2.9, "upper_mark_eV": -0.3}, "Cl 3p": {"electrons_per_atom": 5.5, "centre_eV": -2.68, "lower_mark_eV": -4.0, "upper_mark_eV": -1.1}}, "shares_within_0.3_eV_of_the_valence_band_top_percent": {"I 5p": 76, "Cl 3p": 19, "V 3d": 4, "the rest": 2}, "shares_within_0.3_eV_of_the_conduction_band_bottom_percent": {"V 3d": 76, "Cl 3p": 15, "I 5p": 7, "the rest": 2}, "shares_of_the_highest_filled_state_percent": {"I 5p": 78, "Cl 3p": 21, "the rest": 1}, "shares_of_the_lowest_empty_state_percent": {"V 3d": 76, "Cl 3p": 14, "I 5p": 6, "the rest": 5}, "other_spins_edge_below_the_valence_band_top_eV": 0.0, "other_spins_edge_above_the_conduction_band_bottom_eV": 0.93, "top_and_bottom_have_opposite_spins": false}, "ground_state": {"method": "r²SCAN+U+rVV10", "program": "our DFT code", "energy_above_hull_meV_per_atom": 95, "magnetic_order": "ferromagnetic", "kind_of_order_is_decided_in_this_method": false}, "notes_on_the_results": {"notes": ["Part of V 3d lies far down, among the s bands, which pull its lower mark down to −5.6 eV, so that isn't given as a value.", "The highest energy at which Cs 5p holds most of the states is −6.93 eV, and the next band begins 2.25 eV above that.", "The remaining notes are on the crystal's structure and ground state.", "The crystal's structure is within 0.1 Å of space group I4/mmm.", "The crystal's relaxation began in space group I4/mmm with 9 atoms in the primitive cell, and didn't keep that symmetry.", "The magnetic order is undecided, since the lowest states are too close to rank with confidence. The spins lie 7.4 Å or more apart and hardly couple, so they would be paramagnetic at all but the lowest temperatures.", "The gap depends on the order: in r²SCAN+U+rVV10 and on the same k-points, another state, with opposed spins and no net moment, has a gap that is 0.08 eV wider.", "The electrons with a U may settle in several states, and this is the lowest that a search found in this cell."]}, "run_times": {"this_property": ["Our DFT code, r²SCAN+U+rVV10 single point with density of states (9 atoms, 6×6×6 k-mesh, 10×10×10 k-mesh for the density of states, spin-polarised): 48 s on 16 vCPUs (AMD EPYC)."]}}